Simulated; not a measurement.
{"step": "NH2NH* → NH2N* + H*", "face": "ε-TaN(10-11)", "about": "Part of a network of reactions for the thermal atomic layer deposition of TaN on itself. The slab was cut from the crystal at rev-vdW-DF2's lattice (a = 5.210, c = 2.913 Å), and is 9.2 Å thick, with its lowest 58% of atoms held and N outermost. In rev-vdW-DF2 it had the lowest surface energy of 12 endings with the film's own formula, of 4 low-index faces that aren't polar, each in its smallest cell. In rev-vdW-DF2's tests of this slab with Cl, CO and an adatom, a finer k-mesh than the energies' moved an energy of adsorption by up to 0.02 eV (0.7%), a wider cell (where the site was the same) by 0.006 eV (0.3%), and more held layers by 0.03 eV (1.1%), where the percentages are of those energies' mean size. Vibrations are taken on a rigid slab, so by the reduced mass the stretch of a bond to one of its N, other than H's, can be a quarter or more too low. The film is taken to be this form of the crystal, though it may grow in another, or be amorphous.", "method": "Plane-wave PAW DFT in our DFT code. rev-vdW-DF2 made the structures and vibrations, from starts that learned potentials proposed, and r²SCAN+rVV10, optB88-vdW and RPBE are single points on those structures. optB88-vdW is close kin to rev-vdW-DF2, so their agreement shows little, and RPBE has no dispersion, so it binds large fragments too weakly. A star marks what is adsorbed. Each fragment is alone in its cell on a clean face, where a film that grows is crowded and rough. Energies are electronic, with no zero-point energy unless they say so. The slab is Ta48N48, with its lowest 56 atoms held, in a cell of 1.12 nm² by 25 Å, with a dipole correction. Its k-mesh is 2×2 shifted for structures and 3×3 shifted for energies, which are extrapolated from a Gaussian smearing of 0.2 eV. Each energy had a search for lower electronic states. rev-vdW-DF2's also tested for a magnet, and the other methods have spin only where it found one. Wavenumbers are with the slab held still, so by the reduced mass the stretch of a bond to one of its atoms is too low, by up to about half where that atom is much the lighter. Reactants and products are each at their lowest found, and apart, from runs that aren't among those timed here. Atoms count as bonded within 1.22 times the sum of their covalent radii plus 0.1 Å, and hollows of different stacking aren't told apart.", "search": "The learned potential PET-MAD began 18 scans and 40 guesses with the bonds half made, and refined the lowest, which it also tried at 24 other places. Another learned potential climbed from 32 copies of the lowest tops. DFT tried 4 of the lowest paths, and a lower one may exist. Moves between sites and conformers are taken to be faster than the step. One calculator jumped between all these structures, which is the likely cause of any warning on its trajectory's energy.", "known_errors": ["Against 15 barriers of small molecules on Ru, Rh, Ir and NiAl, derived from measurements (three are those of functionals that match molecular beams, one of them RPBE), the mean absolute error was 0.41 eV (46% of the mean size) in rev-vdW-DF2, 0.50 (55%) in r²SCAN+rVV10, 0.35 (39%) in optB88-vdW and 0.16 (18%) in RPBE. On average rev-vdW-DF2 put the 7 from the gas 0.56 eV (77%) too low, the 5 splittings on the surface 0.29 eV (31%) too low and the 3 recombinations 0.28 eV (22%) too high. In rev-vdW-DF2, 29 differences between them of over 0.2 eV (0.87 on average) were 58% off, and 86% had the right sign. So rev-vdW-DF2 missed our pass mark (0.2 eV and 25%, with differences under 50% off and 85% right in sign). RPBE met it. Trends between faces are barely tested. No measured case had a halogen, a precursor or a large ligand, or was on Mo or a silicide.", "A random 162 steps were searched again on PET-MAD alone, about three times as hard and from another seed. In rev-vdW-DF2 its top was over 0.1 eV lower (about 14% of a typical barrier) in 24, and that much higher in 11. Only 10 of the lower ones were converged saddles that lead to the products, and those were at most 0.5 eV lower.", "As a test of the program alone, VASP made r²SCAN+rVV10 single points on the same structures for 1099 steps of smaller fragments without spin. Its barriers differed from our DFT code's by a mean 0.004 eV (0.6% of their mean size), and by at most 0.03."], "outcome": "The top is a saddle that was converged on DFT's forces, with a negative curvature along its mode. DFT relaxations from its two sides gave the structures before and after it. Those could stop at 0.05 eV/Å, so either may be a shelf and no true minimum.", "top_above_the_reactants_eV": {"rev-vdW-DF2": 0.87, "r²SCAN+rVV10": 0.91, "optB88-vdW": 0.89, "RPBE": 0.81, "range": "0.10 eV, 11% of their mean size (0.04 eV without RPBE)"}, "reaction_energy_eV": {"rev-vdW-DF2": -0.8, "r²SCAN+rVV10": -0.84, "optB88-vdW": -0.84, "RPBE": -0.87, "range": "0.07 eV, 8% of their mean size (0.04 eV without RPBE)", "signs": "agree"}, "rates": {"about": "By transition-state theory, at kT/h over the highest in free energy of the top and the two sides, with no tunnelling, diffusion or count of equivalent paths. Where two fragments meet, a constant is per site, and is to be multiplied by both coverages. The adsorbate's atoms vibrate harmonically on a rigid slab, with imaginary modes and those under 50 cm⁻¹ raised to that, which understates the entropy of what is loosely bound.", "°C": [200, 300, 400], "forward": {"rev-vdW-DF2_zero_point_change_to_the_top_eV": -0.17, "rev-vdW-DF2_prefactor_over_the_top_at_300_°C_per_s": "8.8e+12", "log10_rate_constant_per_s": {"rev-vdW-DF2": [5.4, 6.8, 7.7], "r²SCAN+rVV10": [5.0, 6.4, 7.4], "optB88-vdW": [5.3, 6.6, 7.6], "RPBE": [6.1, 7.3, 8.2], "range": [1.1, 0.9, 0.8], "range_without_RPBE": [0.4, 0.4, 0.3]}}, "backward": {"rev-vdW-DF2_zero_point_change_to_the_top_eV": -0.05, "rev-vdW-DF2_prefactor_over_the_top_at_300_°C_per_s": "7.1e+12", "log10_rate_constant_per_s": {"rev-vdW-DF2": [-4.5, -1.4, 0.7], "r²SCAN+rVV10": [-5.4, -2.2, 0.1], "optB88-vdW": [-5.0, -1.9, 0.4], "RPBE": [-4.6, -1.5, 0.7], "range": [0.9, 0.8, 0.6], "range_without_RPBE": [0.9, 0.8, 0.6]}}}, "in_rev-vdW-DF2": {"apart": {"NH2NH*": "N to 2 Ta; N to 1 Ta", "H*": "H to 2 Ta", "NH2N*": "N to 2 Ta; N to 1 Ta"}, "along_the_path": {"before": {"eV_against_the_top_on_the_structures_mesh": -0.8, "parting_N1–H2_Å": 1.02, "bonded": "N to 2 Ta; N to 1 Ta"}, "top": {"eV_against_the_top_on_the_structures_mesh": 0.0, "parting_N1–H2_Å": 1.39, "bonded": "N to 2 Ta; H to 2 Ta; N to 1 Ta"}, "after": {"eV_against_the_top_on_the_structures_mesh": -0.98, "parting_N1–H2_Å": 2.39, "bonded": "N to 2 Ta; H to 2 Ta; N to 1 Ta"}}, "at_the_top": {"bonds_to_the_slab_Å": {"N1–Ta(s)": [2.14, 2.28], "H2–Ta(s)": [1.97, 2.18], "N3–Ta(s)": [2.25]}, "own_bonds_Å": {"N1–N3": 1.44, "N3–H4": 1.02, "N3–H5": 1.03}, "bader_charge_e": -0.86, "bader_charges_e": {"N1": -0.8, "H2": -0.1, "N3": -0.75, "H4": 0.39, "H5": 0.4}, "work_function_eV": {"clean": 4.28, "with_it": 3.8}, "d_band_centre_of_the_bonded_atoms_when_clean_eV": 0.94, "largest_move_of_a_slab_atom_Å": 0.17, "wavenumbers_cm-1": "1377i 173 211 344 388 411 642 872 1046 1092 1163 1421 1540 3275 3390", "structure_Å": "N1 0.00 0.00 0.83; H2 1.34 -0.08 0.47; N3 -0.09 1.27 1.50; H4 0.33 1.24 2.44; H5 -1.06 1.59 1.53; Ta(s) -1.15 -0.88 -0.75; Ta(s) 0.97 1.61 -0.45; Ta(s) 2.34 -0.93 -1.26"}}, "run_times": ["a search for a fragment's poses with the learned potential PET-MAD (101 atoms): 239 s on 16 vCPUs (Intel Xeon).", "a search for a step's saddles with the learned potential PET-MAD (101 atoms): 700 s on 16 vCPUs (AMD EPYC).", "rev-vdW-DF2 search for a saddle and its ends in our DFT code, with the learned potential PET-MAD choosing the steps, 2 runs (101 atoms): 654 to 2,855 s each on 16 vCPUs (AMD EPYC, Intel Xeon).", "rev-vdW-DF2 relaxation of a slab in our DFT code (96 atoms): 72 s on 16 vCPUs (AMD EPYC).", "rev-vdW-DF2 single point on a slab in our DFT code, with a search for lower electronic states, 3 runs (96 to 101 atoms): 51 to 1,028 s each on 16 vCPUs (AMD EPYC, Intel Xeon).", "r²SCAN+rVV10 single point on a slab in our DFT code, with a search for lower electronic states, 2 runs (96 to 101 atoms): 173 to 514 s each on 16 vCPUs (AMD EPYC, Intel Xeon).", "optB88-vdW single point on a slab in our DFT code, with a search for lower electronic states, 2 runs (96 to 101 atoms): 78 to 184 s each on 16 vCPUs (AMD EPYC).", "RPBE single point on a slab in our DFT code, with a search for lower electronic states, 2 runs (96 to 101 atoms): 124 to 153 s each on 16 vCPUs (Intel Xeon).", "searches for saddles and their ends with a learned potential, and not DFT (101 atoms): 29 s on one shared H100.", "rev-vdW-DF2 force constants of an adsorbate by finite differences in our DFT code (101 atoms): 823 s on 16 vCPUs (Intel Xeon)."]}